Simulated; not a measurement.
{"formula": "ZnAs", "space_group": "Pbca", "property": "relaxed structure and ground state", "method": {"name": "rVV10", "program": "VASP 6.6.1", "in_general": "The crystal is relaxed with density functional theory in VASP, a plane-wave PAW code, using rVV10, a nonlocal van der Waals functional, with spin. DFT starts from a learned potential's guess (PET-MAD or PET-OMat) where that lies near the starting structure, and from the starting structure too where the guess goes far. A few collinear magnetic orders are tried wherever a moment survives, and the relaxation keeps the starting symmetry unless such an order lowers it. All this is at 0 K, for perfectly ordered crystals, without zero-point energy, spin–orbit coupling or a Hubbard U. VASP gives the energies, forces and stresses, and our own optimiser moves the atoms and the cell, with the stress corrected for the finite cutoff."}, "structure": {"cell": {"a": 5.856, "b": 7.341, "c": 7.68}, "sites": [["Zn", "8c", 0.0461, 0.1171, 0.1326], ["As", "8c", 0.135, 0.5752, 0.8978]], "relaxed_in": "rVV10", "starting_structure": "a measured one from the Crystallography Open Database", "before_relaxation": {"space_group": "Pbca", "cell": {"a": 5.673, "b": 7.275, "c": 7.557}, "sites": [["Zn", "8c", 0.0414, 0.1202, 0.1355], ["As", "8c", 0.1382, 0.5727, 0.8992]]}}, "values": {"volume_Å3_per_atom": 20.64, "density_g_per_cm3": 5.64, "formation_energy_eV_per_atom": -0.119, "band_gap_eV": 0.12, "least_direct_gap_eV": 0.46, "magnetic_order": "none"}, "measured": ["Measured at 300 K: a = 5.673 Å, b = 7.275 Å and c = 7.557 Å (Fischer et al., Inorganic Chemistry, 2014; COD 4340532). The relaxed volume is 5.9% larger. In the measured cell, the relaxed fractional coordinates put every atom within 0.05 Å of its measured place."], "notes_on_the_results": {"notes": ["Relaxed ZnAs: space group Pbca, 16 atoms in the primitive cell, 20.64 Å³ per atom, 5.64 g/cm³", "Neighbours: Zn has 4 As at 2.51 to 2.80 Å and 1 Zn at 2.72 Å [ZnAs₄, with angles of 88 to 132°]. As has 1 As at 2.49 Å and 4 Zn at 2.51 to 2.80 Å.", "Formation energy: −0.119 eV per atom, from hcp Zn (space group P6_3/mmc) and grey As (space group R-3m).", "Magnetism: no moments survive from a start with parallel spins.", "Band gap (rVV10): 0.12 eV, indirect, from a point near k = (0.42, 0, 0) to a point near k = (0.27, 0.21, 0.13). At their nearest, the two edges' k-points lie 0.27 Å⁻¹ apart. The least direct gap is 0.46 eV, at a point near k = (0.45, 0, 0). Here k is in the reciprocal axes of the conventional cell."]}, "run_times": {"this_calculation": ["VASP, rVV10 single point, 3 runs (16 atoms): from 63 s (16 k-points, spin-polarised, light settings) to 2.1 min (64 k-points) on 32 vCPUs (AMD EPYC), summing to 4.7 min.", "The learned potential PET-OMat, finite-difference Hessian to precondition DFT's relaxation (16 atoms): 7 s on 4 vCPUs (AMD EPYC).", "VASP, rVV10 relaxation (16 atoms, 36 k-points, 5 steps): 4.8 min on 32 vCPUs (AMD EPYC).", "VASP, rVV10 single point with band energies (16 atoms, 72 k-points, bands at 182 k-points): 6.7 min on 32 vCPUs (AMD EPYC).", "Together these used 8.6 vCPU-hours."]}}